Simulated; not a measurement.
{"formula": "ZnNiAu2O6", "space_group": "C2/c", "property": "relaxed structure and formation energy", "method": {"name": "r²SCAN+U (U = 2.4 eV on Ni)", "program": "our DFT code", "known_error": "On oxides and halides with a U in our tests, it missed measured formation enthalpies by 0.03 eV per atom and volumes by 1% on average. Its competing phases and elements may have used any of our builds. Put on one zero, their energies agreed within 0.13 meV per atom in nine of ten, but about one magnetic run in fifty ended in another state."}, "notes": ["A learned potential took the relaxation's first steps, and DFT finished it. No distortion of lower symmetry was looked for, except any that an order of spins or orbitals brings, so the crystal may be unstable against one.", "The values with spin–orbit coupling rest on a further run, with no atom moved and the spins started along c. All the others leave it out. In our tests on six compounds, our DFT code and VASP differed by 0.01 eV per atom on average in the coupling's effect on the formation energy.", "The hull is built from a list of measured and predicted phases of these elements, in the same method. Most of those were relaxed by a learned potential and then loosely by DFT, which in a few left the potential's cell as it was.", "The energies of the metals with a U, and of O₂, F₂ and Cl₂, each have a shift that is fitted to measured formation enthalpies.", "The states at the Fermi level are averaged over about 0.1 eV.", "A label such as O1 counts that element's sites, in the structure's order.", "The formation energy is relative to hcp Zn, Ni's fitted energy, fcc Au and O₂'s fitted energy.", "Our list of phases has no other structure of this formula, so none was compared.", "r²SCAN+U can choose the wrong magnetic order, or give one to a crystal that really has none."], "caution": "Some of these results are doubtful; see the notes after them.", "structure": {"cell": {"a": 9.959, "b": 9.47, "c": 4.915, "beta": 89.96}, "sites": [["Zn", "4e", 0, 0.1064, 0.25], ["Ni", "4e", 0, 0.5954, 0.25], ["Au", "8f", 0.2484, 0.3516, 0.2349], ["O", "8f", 0.1064, 0.4446, 0.4351], ["O", "8f", 0.1131, 0.0576, 0.5565], ["O", "8f", 0.1118, 0.255, 0.9869]], "relaxed_in": "r²SCAN+U (U = 2.4 eV on Ni)", "before_relaxation": {"source": "a calculated one from the Alexandria database", "space_group": "C2/c", "cell": {"a": 10.113, "b": 9.7, "c": 4.993, "beta": 90.03}, "sites": [["Zn", "4e", 0, 0.1065, 0.25], ["Ni", "4e", 0, 0.5966, 0.25], ["Au", "8f", 0.2487, 0.3526, 0.2333], ["O", "8f", 0.1066, 0.4446, 0.4321], ["O", "8f", 0.1121, 0.0566, 0.5593], ["O", "8f", 0.1124, 0.2537, 0.9899]]}}, "values": {"formation_energy_eV_per_atom": -0.572, "energy_above_hull_meV_per_atom": 163, "band_gap_eV": 0.0, "states_at_fermi_level_per_eV_per_atom": 0.4, "unenhanced_sommerfeld_coefficient_mJ_per_K2_per_mol_of_atoms": 0.94, "density_g_per_cm3": 8.8, "volume_Å3_per_atom": 11.59, "magnetic_order": "ferrimagnetic", "kind_of_order_is_decided_in_this_method": true, "net_moment_μB_per_formula_unit": 0.0, "formation_energy_with_spin_orbit_eV_per_atom": -0.596, "band_gap_with_spin_orbit_eV": 0.0, "states_at_fermi_level_with_spin_orbit_per_eV_per_atom": 0.45, "dimensions_of_bonding": 3, "is_polar": false, "nearest_neighbours_Å": {"Ni–O": 1.91, "Au–O": 1.92, "Zn–O": 1.94}, "neighbours": {"Zn": "6 O (2 at 1.94, 2 at 2.14 and 2 at 2.21 Å) [ZnO₆ octahedron, uneven bonds, angles 78 to 108°]", "Ni": "6 O (2 at 1.91, 2 at 2.00 and 2 at 2.15 Å) [NiO₆ octahedron, uneven bonds, angles 77 to 106°]", "Au": "6 O (4 at 1.92 to 2.04 and 2 at 2.79 to 2.81 Å) [AuO₄ square, angles 85 to 93°]", "O1": "2 Ni at 1.91 and 2.00 Å and 1 Au at 1.93 Å", "O2": "2 Au at 1.92 and 2.79 Å and 2 Zn at 1.94 and 2.14 Å", "O3": "2 Au at 2.04 Å, 1 Ni at 2.15 Å and 1 Zn at 2.21 Å"}, "shortest_distances_of_other_pairs_Å": {"Au–Au": 3.01, "Ni–Ni": 3.05, "Zn–Zn": 3.18, "Ni–Au": 3.38, "Zn–Au": 3.39, "Zn–Ni": 3.74}, "lowest_mixture_of_other_formulas": [{"formula": "ZnAu2O4", "space_group": "C2/m", "share_of_atoms": 0.7, "formation_energy_eV_per_atom": -0.693, "structure_is_from": "our own calculations"}, {"formula": "Ni7O8", "space_group": "Fm-3m", "share_of_atoms": 0.214, "formation_energy_eV_per_atom": -1.166, "structure_is_from": "our own calculations"}, {"formula": "O2", "share_of_atoms": 0.086}], "energy_above_that_mixture_meV_per_atom": 163}, "notes_on_the_results": {"notes": ["Through its 6 O, Zn shares edges with 2 Zn and 4 Au, and corners with 2 Ni and 4 Au. Through its 6 O, Ni shares edges with 2 Ni and 4 Au, and corners with 2 Zn and 4 Au. Through its 6 O, Au shares edges with 2 Zn, 2 Ni and 3 Au, and corners with 2 Zn and 2 Ni.", "Occupations of the d shells' natural orbitals, out of 1 for each spin, with U = 2.4 eV on Ni: Ni, majority 1.00, 0.99 × 2, 0.96, 0.87 and minority 1.00, 0.99 × 2, 0.21, 0.17.", "The electrons with a U may settle in several states, and this is the lowest that a search found in this cell.", "The crystal comes out as a metal with its U, which suits insulators: a U favours moments, and an order of charges or orbitals that would open a gap can be missed."]}, "run_times": {"relaxation_and_ground_state": ["The learned potential PET-OMat, first guess at the structure, which DFT may not use (20 atoms): 13 s on 4 vCPUs (AMD EPYC).", "Our DFT code, r²SCAN+U single point, 5 runs (20 atoms): from 13 s (24 k-points, spin-polarised, light settings) to 28 s (40 k-points, spin-polarised) on 4 vCPUs (AMD EPYC), summing to 93 s.", "Our DFT code, r²SCAN+U single point, 19 runs (spin-polarised): from 10 s (20 atoms, 96 k-points, light settings) to 1.8 min (80 atoms, 30 k-points, light settings) on 16 vCPUs, summing to 10 min.", "Our DFT code, r²SCAN+U search for the lowest filling of the orbitals, 2 runs (20 atoms, 12 k-points, spin-polarised, light settings): 17 to 34 s each on 4 vCPUs (AMD EPYC).", "Our DFT code, r²SCAN+U relaxation, 4 runs: from 33 s (20 atoms, 160 k-points, 8 steps) to 59 s (40 atoms, 90 k-points, spin-polarised, 5 steps) on 16 vCPUs (AMD EPYC), summing to 3.0 min.", "Our DFT code, r²SCAN+U single point with band energies, 2 runs (20 atoms, 384 k-points, spin-polarised): 37 s (bands at 40 k-points) and 59 s (bands at 271 k-points) on 16 vCPUs (AMD EPYC).", "Our DFT code, r²SCAN+U single point with density of states (20 atoms, 90 k-points, 720-point k-mesh for the density of states, spin-polarised): 29 s on 16 vCPUs (AMD EPYC).", "Our DFT code, r²SCAN+U+SOC single point with density of states (20 atoms, 90 k-points, 720-point k-mesh for the density of states): 1.9 min on 16 vCPUs (AMD EPYC).", "Together these used 4.7 vCPU-hours."]}}